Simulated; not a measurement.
{"formula": "Y8PtAs3Te4", "space_group": "R-3m", "property": "electric field gradients and quadrupole couplings", "method": {"name": "r²SCAN+rVV10", "program": "dft", "known_error": "In our tests on 74 crystals, none a known magnet or with a U, 83 quadrupole couplings lay typically 10% from the measured ones, but small ones can be far off, and in four salts with nearly degenerate d orbitals Fe's Mössbauer splittings were mostly 1.6 to 3 times too large."}, "notes": ["The gradients are for atoms at rest. Vzz is the tensor's principal value of largest size. A coupling is the size of eQVzz/h, for the isotope's tabulated quadrupole moment Q (Stone, IAEA, INDC(NDS)-0833, 2021). A site's number counts its element's sites in the structure's order.", "Spin–orbit coupling is left out, which can move the gradients at and beside Pt and Te. In our tests it moved some heavy elements' by next to nothing, and Bi's in Bi₂Se₃ by over half.", "The gradients are those of the magnetic state, whose order, uneven filling of the orbitals or slight distortion can give a site a gradient or an asymmetry that the structure's symmetry forbids. Where it makes a site's atoms differ, the largest is given. An NQR line leaves out the hyperfine field of that order, which would split it."], "caution": "Some of these results are doubtful; see the notes after them.", "structure": {"cell": {"a": 8.401, "c": 21.09}, "sites": [["Y", "6c", 0, 0, 0.2605], ["Y", "18h", 0.1628, 0.8372, 0.0724], ["Pt", "3a", 0, 0, 0], ["As", "9e", 0.5, 0, 0], ["Te", "3b", 0, 0, 0.5], ["Te", "9d", 0.5, 0, 0.5]], "relaxed_in": "r²SCAN+rVV10", "starting_structure": "a calculated one from the Alexandria database"}, "values": {"sites": {"Y1": {"Vzz_1e21_V_per_m2": 0.63, "asymmetry": 0.0}, "Y2": {"Vzz_1e21_V_per_m2": -1.31, "asymmetry": 0.06}, "Pt": {"Vzz_1e21_V_per_m2": null}, "As": {"Vzz_1e21_V_per_m2": -1.18, "asymmetry": 0.35, "Vzz_axis": "at right angles to c", "isotope": "75As", "quadrupole_coupling_size_MHz": 8.87, "highest_NQR_line_MHz": 4.52}, "Te1": {"Vzz_1e21_V_per_m2": 3.04, "asymmetry": 0.0}, "Te2": {"Vzz_1e21_V_per_m2": 3.65, "asymmetry": 0.1}}}, "ground_state": {"method": "r²SCAN+rVV10", "program": "dft", "energy_above_hull_meV_per_atom": 41, "magnetic_order": "ferromagnetic", "kind_of_order_is_decided_in_this_method": false}, "notes_on_the_results": {"notes": ["In 10²¹ V/m², Vzz comes out as −1.64 (asymmetry 0.00) at Pt. That isn't given as a value, since it's what is left of large parts that cancel, on which our codes have disagreed.", "By Löwdin's projections, As's p orbital along the axis of Vzz holds 1.36 electrons, and the two across it 1.37 each on average. These counts move charge from anions to cations, so they compare only between sites with like neighbours, and to about 0.03 electron. In our tests an imbalance of under 0.2 electron followed the gradient poorly.", "At Y1, Y2, Te1 and Te2, a coarser mesh of k-points may change the gradient by up to a quarter, or by 0.04 × 10²¹ V/m² where it is small.", "The remaining notes are on the crystal's structure and ground state.", "The magnetic order is undecided, since a rougher run with opposed spins, which are slight within the atomic spheres, ended near or below parallel spins and wasn't followed up. DFT often gives a metal weak moments that the real one lacks, so this one's may not be real."]}, "run_times": {"this_property": ["r²SCAN+rVV10 single point with electric field gradients, 2 runs (16 atoms, spin-polarised): 59 s (6×6×6 k-mesh) and 60 s (448 k-points) on 16 vCPUs (AMD EPYC).", "r²SCAN+rVV10 single point (16 atoms, 8×8×8 k-mesh, spin-polarised): 1.7 min on 16 vCPUs (AMD EPYC).", "Together these used 59 vCPU-minutes."]}}